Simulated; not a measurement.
{"formula": "NaCuS2", "space_group": "Pnnm", "property": "orbital make-up of the electronic states", "method": {"name": "r²SCAN, with Löwdin's projections of the states", "program": "our DFT code", "known_error": "In our tests on 61 crystals, our DFT code and VASP agreed within 0.05 eV on a centre and 1 point on a share nine times in ten, but another choice of orbitals often changes a share by 10 to 60% of itself, and typically moves a centre by 0.1 eV, or by 0.3 for an early metal's d and 0.7 for a metal's p."}, "notes": ["Our DFT code projects the states on free atoms' orbitals, made orthogonal by Löwdin's method, and our own script averages over energy, so counts and shares are approximate.", "A shell's centre is the mean energy of the middle 80% of its filled states, over all its element's atoms, and its marks are the means around their 10% and 90% points. Its count includes its share of the bonds, so a formally empty shell has one too.", "Energies are from the valence-band top, and states are counted down to −12 eV, or −17 for S 3p. A shell may have gaps between its marks, so its centre is a mean and needn't be a level. Weight in a distant band can pull a mark far out, and the centre too.", "The shares of the highest filled and the lowest empty state are means over any states that are degenerate with them. Those within 0.3 eV can differ, since a flatter band nearby can outweigh that state.", "The rest of the states lies in shells that aren't named, such as most elements' outer s, or in no orbital, as between the atoms. Most metals' empty p shells aren't projected on, so their neighbours' counts and shares take in part of that weight.", "The remaining notes are on the crystal's structure and ground state.", "r²SCAN puts Cu's and Ag's filled d levels too high, so such a compound's gap is typically 0.6 to 1.1 eV too narrow, and can close."], "values": {"filled_shells": {"Cu 3d": {"electrons_per_atom": 9.5, "centre_eV": -2.9, "lower_mark_eV": -4.5, "upper_mark_eV": -1.4}, "S 3p": {"electrons_per_atom": 4.8, "centre_eV": -2.18, "lower_mark_eV": -4.6, "upper_mark_eV": -0.4}}, "shares_within_0.3_eV_of_the_valence_band_top_percent": {"S 3p": 89, "Cu 3d": 8, "the rest": 3}, "shares_within_0.3_eV_of_the_conduction_band_bottom_percent": {"S 3p": 71, "Cu 3d": 22, "the rest": 7}, "shares_of_the_highest_filled_state_percent": {"S 3p": 98, "the rest": 2}, "shares_of_the_lowest_empty_state_percent": {"S 3p": 65, "Cu 3d": 24, "the rest": 10}}, "structure": {"cell": {"a": 6.561, "b": 7.166, "c": 3.35}, "sites": [["Na", "2a", 0, 0, 0], ["Cu", "2d", 0, 0.5, 0.5], ["S", "4g", 0.1666, 0.3673, 0]], "relaxed_in": "r²SCAN", "starting_structure": "a calculated one from the Alexandria database"}, "ground_state": {"method": "r²SCAN", "program": "our DFT code", "energy_above_hull_meV_per_atom": 33, "magnetic_order": "none"}, "run_times": {"this_property": ["Our DFT code, r²SCAN single point with density of states (8 atoms, 128 k-points, 1,224-point k-mesh for the density of states): 6 s on 16 vCPUs (AMD EPYC)."]}}